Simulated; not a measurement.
{"formula": "AuCl", "space_group": "I4_1/amd", "property": "Mössbauer parameters", "of": {"nucleus": "197Au"}, "method": {"name": "r²SCAN+rVV10", "program": "dft", "known_error": "Those of linear gold(I) were 11 to 38% too small, and those of square-planar gold(III) up to 1.9 mm/s off, most of all where the measured one is near zero."}, "notes": ["Spin–orbit coupling is left out, which can move the gradients at and beside Au. In our tests it moved some heavy elements' by next to nothing, and Bi's in Bi₂Se₃ by over half.", "The remaining notes are on the crystal's structure and ground state.", "In our tests on compounds of Rh, Ir, Pd, Pt or Au with oxygen or a halogen, the gap in r²SCAN+rVV10 was typically 30 to 50% narrower than HSE06's, which may itself be too wide.", "With spin–orbit coupling a gap in r²SCAN+rVV10 is usually too narrow, so it needn't be nearer the real one than the gap without."], "values": {"sites": {"Au": {"isomer_shift_mm_per_s": null, "quadrupole_splitting_mm_per_s": -3.34, "Vzz_1e21_V_per_m2": -31.4, "asymmetry": 0.07, "Vzz_axis": "towards a neighbouring Cl"}}}, "structure": {"origin_choice": 2, "cell": {"a": 6.723, "c": 8.588}, "sites": [["Au", "8c", 0, 0, 0], ["Cl", "8e", 0, 0.25, 0.1844]], "relaxed_in": "r²SCAN+rVV10", "starting_structure": "a calculated one from the Materials Project"}, "ground_state": {"method": "r²SCAN+rVV10", "program": "dft", "energy_above_hull_meV_per_atom": 9, "magnetic_order": "none"}, "notes_on_the_results": {"notes": ["The parameters are for atoms at rest. Velocities are for the γ ray of 77.3 keV. The splitting has the sign of eQVzz, for the ground level's tabulated quadrupole moment Q of +547 mb (Stone, IAEA, INDC(NDS)-0833, 2021).", "At Au the isomer shift comes out as −0.53 mm/s.", "By Löwdin's projections in the DFT code, Au's d orbitals hold 9.70 electrons, and dxy + dx²−y² − (dxz + dyz)/2 − dz² is +0.24, with z along the axis of Vzz. These counts move charge from anions to cations, so they compare only between sites with like neighbours, and to about 0.03 electron. A positive imbalance makes Vzz more positive, but uneven p orbitals, which aren't counted, often outweigh it.", "The isomer shift is against a source in Pt, from the density at the nucleus by a straight line that is fitted to the measured shifts of 12 sites. It misses those by nearly a fifth of their range, so the shift isn't given as a value."]}, "run_times": {"this_property": ["r²SCAN+rVV10 single point with electric field gradients (8 atoms, 192 k-points): 19 s on 4 vCPUs (Intel Xeon).", "r²SCAN+rVV10 single point (8 atoms, 192 k-points): 12 s on 4 vCPUs (AMD EPYC).", "Together these used 2.1 vCPU-minutes."]}}